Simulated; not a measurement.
{"series": "Sc(CH3NCH2)(N(CH3)2)2*, on the clean faces of conductors", "what_changes": "the face", "about": "These values are gathered from the members' own records, and the series may have further members that aren't given here. A pair of members is compared in the methods that have both. The methods disagree on it if two put it in opposite orders, each by more than any stated margin, and it's otherwise too close to tell if one is within that margin. Signs are counted likewise. A percentage is null where the mean size is within the margin. Agreement between methods doesn't show that they're right.", "quantities": [{"quantity": "the energy of Sc(solid) + 6 CH4(g) + 3 NH3(g) → Sc(CH3NCH2)(N(CH3)2)2* + 8 H2(g), in eV", "methods_and_checks": ["Plane-wave PAW DFT. rev-vdW-DF2 made the structures and vibrations, from starts that learned potentials proposed, and r²SCAN+rVV10, optB88-vdW and RPBE are single points on those structures. optB88-vdW is close kin to rev-vdW-DF2, so their agreement shows little, and RPBE has no dispersion, so it binds large fragments too weakly. A star marks what is adsorbed. Each fragment is alone in its cell on a clean face, where a film that grows is crowded and rough. Energies are electronic, with no zero-point energy unless they say so. Against 9 binding energies of H, O and small molecules on Ru, Rh and Ir, derived from measurements, the mean absolute error was 0.33 eV (29% of the mean size) in rev-vdW-DF2, 0.49 (43%) in r²SCAN+rVV10, 0.33 (29%) in optB88-vdW and 0.29 (25%) in RPBE. In rev-vdW-DF2, all of them were too strong. RPBE's error is mostly that of NH₃ and two alkanes, which it binds too weakly or not at all. In rev-vdW-DF2, 7 differences between them of over 0.2 eV (0.61 on average) were 25% off, and 100% had the right sign. So rev-vdW-DF2 missed our pass mark (0.2 eV and 25%, with differences under 50% off and 85% right in sign). Trends between faces are barely tested. No measured case had a halogen, a precursor or a large ligand, or was on Mo or a compound. In all 26 whole reactions that were checked against tabulated enthalpies (of metal halides, carbonyls and RuO₄), all four methods put the way from the gaseous precursor to the film too far uphill, by a mean 1.6 to 1.9 eV a molecule (47% to 57% of the mean size). Their spread doesn't show this error, and how it's shared among the steps is unknown."], "members": [{"member": "Al₃Sc(111)", "rev-vdW-DF2": 2.43, "r²SCAN+rVV10": 2.96, "optB88-vdW": 2.1, "RPBE": 5.65}, {"member": "ScSi(010)", "rev-vdW-DF2": 0.79, "r²SCAN+rVV10": 1.26, "optB88-vdW": 0.32, "RPBE": 4.07}], "agreement": {"margin": 0.05, "all methods but RPBE": {"on_each_member's_sign": {"agree": 2, "disagree": 0}, "on_each_pair's_order": {"agree": 1, "disagree": 0}}, "all methods": {"on_each_member's_sign": {"agree": 2, "disagree": 0}, "on_each_pair's_order": {"agree": 1, "disagree": 0}}, "r²SCAN+rVV10 against rev-vdW-DF2": {"on_each_member's_sign": {"agree": 2, "disagree": 0}, "on_each_pair's_order": {"agree": 1, "disagree": 0}, "mean_difference": 0.5, "mean_absolute_difference_as_percent_of_the_mean_size": 31.1, "mean_absolute_difference_in_changes_between_members_as_percent_of_their_mean_size": 3.7}, "optB88-vdW against rev-vdW-DF2": {"on_each_member's_sign": {"agree": 2, "disagree": 0}, "on_each_pair's_order": {"agree": 1, "disagree": 0}, "mean_difference": -0.4, "mean_absolute_difference_as_percent_of_the_mean_size": 24.8, "mean_absolute_difference_in_changes_between_members_as_percent_of_their_mean_size": 8.5}, "RPBE against rev-vdW-DF2": {"on_each_member's_sign": {"agree": 2, "disagree": 0}, "on_each_pair's_order": {"agree": 1, "disagree": 0}, "mean_difference": 3.25, "mean_absolute_difference_as_percent_of_the_mean_size": 201.9, "mean_absolute_difference_in_changes_between_members_as_percent_of_their_mean_size": 3.7}}}]}